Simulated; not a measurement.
{"formula": "RuRh3Pt4", "space_group": "C2/m", "property": "orbital make-up of the electronic states", "method": {"name": "r²SCAN, with Löwdin's projections of the states", "program": "our DFT code", "known_error": "In our tests on 61 crystals, our DFT code and VASP agreed within 0.05 eV on a centre and 1 point on a share nine times in ten, but another choice of orbitals often changes a share by 10 to 60% of itself, and typically moves a centre by 0.1 eV, or by 0.3 for an early metal's d and 0.7 for a metal's p."}, "notes": ["Our DFT code projects the states on free atoms' orbitals, made orthogonal by Löwdin's method, and our own script averages over energy, so counts and shares are approximate.", "A shell's centre is the mean energy of the middle 80% of its filled states, over all its element's atoms, and its marks are the means around their 10% and 90% points. Its count includes its share of the bonds, so a formally empty shell has one too.", "Energies are from the Fermi level, and states are counted down to −12 eV. A shell may have gaps between its marks, so its centre is a mean and needn't be a level. Weight in a distant band can pull a mark far out, and the centre too.", "Densities of states are of both spins, and are converged to about 5%, except beside narrow peaks and in dips. Those at the Fermi level are averaged over about 0.1 eV, so beside a steep edge they take in its tail.", "The rest of the states lies in shells that aren't named, such as most elements' outer s, or in no orbital, as between the atoms. Most metals' empty p shells aren't projected on, so their neighbours' counts and shares take in part of that weight.", "These states are calculated without spin–orbit coupling, which would split Pt 5d."], "structure": {"cell": {"a": 17.896, "b": 2.736, "c": 4.749, "beta": 95.12}, "sites": [["Ru", "2a", 0, 0, 0], ["Rh", "2d", 0, 0.5, 0.5], ["Rh", "4i", 0.2501, 0, 0.75], ["Pt", "4i", 0.1245, 0, 0.3732], ["Pt", "4i", 0.3765, 0, 0.1249]], "relaxed_in": "r²SCAN", "starting_structure": "a calculated one from the Alexandria database"}, "values": {"filled_shells": {"Ru 4d": {"electrons_per_atom": 7.1, "centre_eV": -2.88, "lower_mark_eV": -5.9, "upper_mark_eV": -0.5}, "Rh 4d": {"electrons_per_atom": 8.2, "centre_eV": -2.82, "lower_mark_eV": -5.7, "upper_mark_eV": -0.6}, "Pt 5d": {"electrons_per_atom": 8.8, "centre_eV": -3.95, "lower_mark_eV": -6.4, "upper_mark_eV": -1.0}}, "states_at_the_fermi_level_per_eV_per_atom": 1.46, "mean_states_per_eV_per_atom_in_ranges_from_the_fermi_level": {"−1.5 to 0 eV": 1.24, "−0.3 to 0 eV": 1.39, "0 to 0.3 eV": 1.49, "0 to 1.5 eV": 0.89}, "shares_at_the_fermi_level_percent": {"Pt 5d": 43, "Rh 4d": 39, "Ru 4d": 14, "the rest": 4}, "states_at_the_fermi_level_per_eV_per_atom_of_its_element": {"Ru 4d": 1.65, "Rh 4d": 1.54, "Pt 5d": 1.25}}, "ground_state": {"method": "r²SCAN", "program": "our DFT code", "energy_above_hull_meV_per_atom": 54, "magnetic_order": "none"}, "notes_on_the_results": {"notes": ["Within 1.5 eV of the Fermi level the density of states, per eV and atom and averaged over about 0.1 eV, is highest (1.51) at +0.15 eV. Within 1.5 eV of the Fermi level it is lowest (0.25) at the upper end of that range."]}, "run_times": {"this_property": ["Our DFT code, r²SCAN single point with density of states (8 atoms, 1,352 k-points, 8,064-point k-mesh for the density of states): 90 s on 16 vCPUs (AMD EPYC)."]}}